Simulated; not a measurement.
{"formula": "NaTlCl4", "space_group": "I4_1/a", "property": "relaxed structure and formation energy", "method": {"name": "r²SCAN+rVV10", "program": "our DFT code"}, "notes": ["A learned potential took the relaxation's first steps, and DFT finished it. No distortion of lower symmetry was looked for, except any that an order of spins or orbitals brings, so the crystal may be unstable against one.", "The values with spin–orbit coupling rest on a further run, with no atom moved. All the others leave it out. In our tests on six compounds, our DFT code and VASP differed by 0.01 eV per atom on average in the coupling's effect on the formation energy.", "The hull is built from a list of measured and predicted phases of these elements, in the same method. Most of those were relaxed by a learned potential and then loosely by DFT, which in a few left the potential's cell as it was.", "Without spin–orbit coupling, which lowers free atoms of Tl, Pb, Bi and Po, the cohesive energy is too high.", "The formation energy is relative to bcc Na, hcp Tl and Cl₂ molecules.", "The gap of a halide in r²SCAN+rVV10 is typically 25 to 35% too narrow, by our tests."], "structure": {"origin_choice": 2, "cell": {"a": 6.544, "c": 14.492}, "sites": [["Na", "4a", 0, 0.25, 0.125], ["Tl", "4b", 0, 0.25, 0.625], ["Cl", "16f", 0.1907, 0.0132, 0.2887]], "relaxed_in": "r²SCAN+rVV10", "before_relaxation": {"source": "a calculated one from the Alexandria database", "space_group": "I4_1/a", "origin_choice": 2, "cell": {"a": 6.647, "c": 15.44}, "sites": [["Na", "4a", 0, 0.25, 0.125], ["Tl", "4b", 0, 0.25, 0.625], ["Cl", "16f", 0.1876, 0.0126, 0.2929]]}}, "values": {"formation_energy_eV_per_atom": -1.332, "energy_above_hull_meV_per_atom": 10, "cohesive_energy_eV_per_atom": 2.79, "band_gap_eV": 2.45, "gap_is_direct": true, "least_direct_gap_eV": 2.45, "density_g_per_cm3": 3.95, "volume_Å3_per_atom": 25.86, "magnetic_order": "none", "formation_energy_with_spin_orbit_eV_per_atom": -1.321, "band_gap_with_spin_orbit_eV": 2.45, "least_direct_gap_with_spin_orbit_eV": 2.45, "dimensions_of_bonding": 3, "is_polar": false, "nearest_neighbours_Å": {"Tl–Cl": 2.47, "Na–Cl": 2.84}, "neighbours": {"Na": "8 Cl (4 at 2.84 and 4 at 3.10 Å) [NaCl₈ triangular dodecahedron]", "Tl": "4 Cl at 2.47 Å [TlCl₄ tetrahedron, angles 105 to 119°]", "Cl": "1 Tl at 2.47 Å and 2 Na at 2.84 and 3.10 Å"}, "lowest_mixture_of_other_formulas": [{"formula": "Na3TlCl6", "space_group": "P-31c", "share_of_atoms": 0.556, "formation_energy_eV_per_atom": -1.665, "structure_is_by_analogy": true}, {"formula": "TlCl3", "space_group": "C2/m", "share_of_atoms": 0.444, "formation_energy_eV_per_atom": -0.939, "structure_is_from": "the Materials Project"}], "energy_above_that_mixture_meV_per_atom": 10}, "notes_on_the_results": {"notes": ["Through its 8 Cl, Na shares edges with 4 Na, and corners with 8 Tl. Through its 4 Cl, Tl shares corners with 8 Na.", "Learned potentials relaxed some other structures of this formula and put them higher, and DFT didn't calculate them, so one may still be lower. The nearest is in space group P2_12_12_1, and is estimated to lie about 25 meV per atom higher.", "The relaxed crystal is itself among the listed phases, one built by analogy with a form of KTlCl₄.", "No moments survive from a start with parallel spins.", "The band gap is direct, at Γ."], "on_the_method": {"known_error": "On compounds with a large volume per atom in our tests, it missed measured formation enthalpies by 0.06 eV per atom and volumes by 1.7% on average. Its competing phases and elements may have used any of our builds. Put on one zero, their energies agreed within 0.13 meV per atom in nine of ten, but about one magnetic run in fifty ended in another state."}}, "run_times": {"relaxation_and_ground_state": ["The learned potential PET-MAD, first guess at the structure, which DFT may not use (12 atoms): 12 s on 4 vCPUs (AMD EPYC).", "Our DFT code, r²SCAN+rVV10 single point, 3 runs (12 atoms): from 8 s (3×3×3 k-mesh) to 21 s (128 k-points) on 4 vCPUs (Intel Xeon), summing to 48 s.", "Our DFT code, r²SCAN+rVV10 relaxation (12 atoms, 32 k-points, 7 steps): 25 s on 4 vCPUs (Intel Xeon).", "Our DFT code, r²SCAN+rVV10 single point with band energies (12 atoms, 32 k-points, bands at 49 k-points): 7 s on 16 vCPUs (Intel Xeon).", "Our DFT code, r²SCAN+rVV10 single point with band energies (12 atoms, 32 k-points, bands at 3 k-points): 13 s on 4 vCPUs (Intel Xeon).", "Our DFT code, r²SCAN+rVV10+SOC single point with band energies (12 atoms, 3×3×3 k-mesh, bands at 8 k-points): 10 s on 16 vCPUs (Intel Xeon).", "Together these used 11 vCPU-minutes."]}}